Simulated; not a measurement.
{"formula": "CsReBrCl3", "space_group": "Ama2", "property": "band gap under pressure", "method": {"name": "r²SCAN+rVV10, from cells of slightly less and more volume with the shape and atoms relaxed, at 0 K", "program": "dft", "known_error": "In our tests of r²SCAN on nine mostly stiff crystals without moments, the gap's dE/d ln V was on average 1.0 eV from the measured one and its dE/dP 7 meV per GPa, though a soft crystal's error per GPa can be many times that."}, "notes": ["The slopes leave out spin–orbit coupling, which can change them.", "The remaining notes are on the crystal's structure and ground state.", "The gap of a halide in r²SCAN+rVV10 is typically 25 to 35% too narrow, by our tests."], "caution": "Some of these results are doubtful; see the notes after them.", "values": {"gap_slope_with_pressure_meV_per_GPa": -16.3, "gap_slope_with_log_volume_eV": 0.3, "least_direct_gap_slope_with_log_volume_eV": 0.19, "hydrostatic_bulk_modulus_GPa": 18.2}, "structure": {"cell": {"a": 10.782, "b": 14.171, "c": 14.029}, "sites": [["Cs", "4a", 0, 0, 0], ["Cs", "4b", 0.25, 0.0974, 0.3905], ["Cs", "4b", 0.25, 0.3201, 0.1132], ["Re", "4b", 0.25, 0.1418, 0.7741], ["Re", "8c", 0.1366, 0.283, 0.7266], ["Br", "4b", 0.25, 0.4336, 0.6772], ["Br", "8c", 0.013, 0.1371, 0.7762], ["Cl", "4b", 0.25, 0.0609, 0.6307], ["Cl", "4b", 0.25, 0.1617, 0.9383], ["Cl", "4b", 0.25, 0.468, 0.3353], ["Cl", "8c", 0.0736, 0.1346, 0.1965], ["Cl", "8c", 0.0999, 0.3507, 0.8757], ["Cl", "8c", 0.1008, 0.2475, 0.5676]], "relaxed_in": "r²SCAN+rVV10", "starting_structure": "a calculated one from the Materials Project"}, "ground_state": {"method": "r²SCAN+rVV10", "program": "dft", "energy_above_hull_meV_per_atom": 57, "band_gap_eV": 1.32, "band_gap_with_spin_orbit_eV": 1.27, "magnetic_order": "none"}, "notes_on_the_results": {"notes": ["With 2% less and more volume (steps of 0.02 in ln V), and the shape and atoms relaxed, the pressure changes by +0.39 and −0.34 GPa, which is a bulk modulus of 18.2 GPa. Each 1% of volume changes a by 0.35%, b by 0.31% and c by 0.34%.", "The r²SCAN+rVV10 gap changes by −6 meV when squeezed and by +6 meV when stretched, so dE/d ln V is 0.30 eV and dE/dP is −16.3 meV per GPa.", "The least direct gap changes by −4 meV when squeezed and by +4 meV when stretched, so its dE/d ln V is 0.19 eV and its dE/dP is −10.4 meV per GPa.", "A slope of under 1 eV in the volume is within the method's error, so even its sign is unsure."]}, "run_times": {"this_property": ["r²SCAN+rVV10 relaxation in a fixed cell, 6 runs (36 atoms, 36 k-points): from 40 s (4 steps) to 83 s (5 steps) on 16 vCPUs, summing to 6.1 min.", "r²SCAN+rVV10 single point with band energies, 3 runs (36 atoms, 16 k-points, bands at 43 k-points): 57 to 91 s each on 16 vCPUs, summing to 3.7 min.", "Together these used 2.6 vCPU-hours."]}}